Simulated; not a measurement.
{"material": "amorphous Si₀.₈Pr₀.₂O₁.₉ on GaN", "family": "amorphous insulators on GaN and silicon carbide", "design": {"channel": "GaN", "host": "Si", "guest": "Pr", "share": 0.2, "nitrogen": 0}, "what": "one cell of amorphous Si₀.₈Pr₀.₂O₁.₉", "formula": "Pr8O76Si32", "method": "Quenched from the melt with the learned potential PET-MAD, which also gave the vibrations, and relaxed with its cell in r²SCAN (our DFT code). The gap with vibrations is from one snapshot, so its difference from the gap at rest is noisy. A gap is at Γ. It passes over one filled level for every 20 anions, and up to as many empty ones that are spread over fewer than ten atoms. The optical permittivity is from r²SCAN in VASP.", "check_against_measurements": {"summary": "Barriers for holes were compared with 18 photoemission values from three groups, mostly of simple oxides on GaN. A change of insulator within one group's values was 0.63 eV off, against 1.03 eV for predicting no change, but among the metal oxides alone it was hardly better than predicting no change. Barriers for electrons failed the same check (1.6 eV off, no better than no change), and oxynitrides, the interface's own dipole and the other properties are unchecked.", "properties": {"barrier for holes": {"bar": "missed, with an error in a change of 0.63 eV, where 0.5 was allowed and predicting no change gives 1.03", "least_change_taken_as_resolved": "0.65 eV"}}, "failed": {"barrier for electrons": "an error in a change of 1.63 eV, against a bar of 0.50 and 1.60 for predicting no change"}}, "known_limit": "Against 12 measured cases on GaN and SiC, ten of this method's conduction edges were within about 0.8 eV, as often high as low. MgO's was about 3 eV too low, and that of an oxide of Al and Ti 1.5 eV too high. So a change in the barrier for electrons between insulators was no better than predicting none. Where our DFT code holds a lanthanide's 4f shell in the core, it uses pslibrary's PAW files with an added f projector. That projector was set by agreement with VASP, so a repeat in VASP isn't wholly independent.", "caveats": ["The learned potential treated Pr as La. DFT has Pr with its 4f shell in the core, so the edges leave out any 4f levels.", "By our own rule, a cell is partly crystallised if its cations' strongest Bragg peak is over half a perfect crystal's. Glassy ones have 0.15 to 0.4 of it, and some lie between.", "The hybrid's gaps of these glasses can miss those of real films by about 2 eV either way. Silica's is 9.9 eV against a measured 8.9 (Afanas'ev and Stesmans, 2000), and MgO's barriers on GaN are 2.3 eV for holes and 0.1 for electrons, against a measured 1.2 and 2.8 (Supardan and colleagues, 2019)."], "quench_ps": 13.8, "partly_crystallised": false, "density_g_cm3": 3.202, "optical_permittivity_zz": 2.521, "gap_ev": {"r2scan": 5.28, "hse06": 6.354, "dielectric_dependent_pbe0": 8.553, "dielectric_dependent_pbe0_with_vibrations": 8.273}, "cations": {"Pr": {"anions_around": 6.75, "median_bond_angstrom": 2.472}, "Si": {"anions_around": 4.0, "median_bond_angstrom": 1.619}}, "largest_force_left_ev_angstrom": 0.033, "structure_from_learned_potential": {"lattice_angstrom": [[11.923, 0.0, 0.0], [0.0, 11.923, 0.0], [0.0, 0.0, 11.923]], "sites_fractional": [["O", 0.8091, 0.9213, 0.8248], ["O", 0.4055, 0.8593, 0.2655], ["O", 0.5097, 0.0814, 0.4541], ["O", 0.2275, 0.0592, 0.1103], ["O", 0.6631, 0.6092, 0.6554], ["O", 0.8, 0.4333, 0.405], ["O", 0.8175, 0.662, 0.148], ["Si", 0.9409, 0.4208, 0.6838], ["O", 0.4585, 0.8458, 0.5389], ["O", 0.8612, 0.8682, 0.192], ["O", 0.6677, 0.2896, 0.5185], ["O", 0.1294, 0.622, 0.8944], ["O", 0.9964, 0.8805, 0.7194], ["O", 0.6557, 0.823, 0.7003], ["Si", 0.1359, 0.5146, 0.8133], ["O", 0.3649, 0.5908, 0.1399], ["Si", 0.5544, 0.3057, 0.5926], ["Si", 0.315, 0.8966, 0.821], ["O", 0.0129, 0.4997, 0.3491], ["O", 0.4078, 0.9499, 0.9108], ["O", 0.9553, 0.4733, 0.5607], ["Si", 0.2669, 0.3021, 0.315], ["Si", 0.5382, 0.2115, 0.0475], ["Si", 0.529, 0.8463, 0.2213], ["Si", 0.7552, 0.1933, 0.1961], ["O", 0.8692, 0.3419, 0.9273], ["Si", 0.9204, 0.7551, 0.1493], ["O", 0.2742, 0.9901, 0.73], ["O", 0.2719, 0.7394, 0.5741], ["Pr", 0.9539, 0.7174, 0.8418], ["Si", 0.1425, 0.2846, 0.9403], ["Si", 0.4734, 0.6505, 0.082], ["O", 0.9998, 0.7081, 0.2474], ["O", 0.2141, 0.8469, 0.8925], ["O", 0.626, 0.8566, 0.314], ["O", 0.8539, 0.264, 0.1345], ["Pr", 0.0518, 0.1426, 0.436], ["O", 0.1445, 0.945, 0.5389], ["O", 0.5288, 0.5622, 0.9973], ["O", 0.8245, 0.607, 0.9342], ["Si", 0.7672, 0.2987, 0.4234], ["O", 0.7165, 0.7684, 0.505], ["Pr", 0.1955, 0.7403, 0.0446], ["O", 0.9288, 0.0952, 0.7466], ["O", 0.9226, 0.4737, 0.0915], ["Pr", 0.273, 0.8462, 0.396], ["O", 0.2604, 0.2328, 0.9789], ["O", 0.5523, 0.7082, 0.1773], ["O", 0.8564, 0.7129, 0.6686], ["Si", 0.6747, 0.9078, 0.8045], ["Si", 0.0727, 0.618, 0.315], ["Si", 0.9248, 0.3431, 0.0517], ["Pr", 0.6275, 0.9469, 0.5019], ["O", 0.1642, 0.2975, 0.4007], ["O", 0.1671, 0.4028, 0.8825], ["O", 0.7066, 0.4852, 0.0895], ["O", 0.4455, 0.6294, 0.619], ["Si", 0.8923, 0.9665, 0.72], ["O", 0.017, 0.03, 0.184], ["O", 0.39, 0.8036, 0.7525], ["Si", 0.0332, 0.1788, 0.7357], ["Si", 0.8194, 0.558, 0.057], ["O", 0.5435, 0.1674, 0.9187], ["O", 0.8712, 0.6379, 0.4316], ["O", 0.624, 0.0283, 0.7648], ["O", 0.304, 0.0947, 0.5341], ["Si", 0.2908, 0.1782, 0.099], ["Pr", 0.2589, 0.5516, 0.5284], ["O", 0.5387, 0.9181, 0.1037], ["O", 0.3165, 0.433, 0.3094], ["O", 0.4273, 0.7557, 0.0065], ["O", 0.6595, 0.4157, 0.884], ["O", 0.8289, 0.958, 0.6008], ["Si", 0.6117, 0.1593, 0.8023], ["O", 0.362, 0.2107, 0.3478], ["Pr", 0.6928, 0.6605, 0.3421], ["O", 0.5402, 0.4333, 0.6345], ["Si", 0.2148, 0.0307, 0.6158], ["O", 0.3408, 0.6414, 0.3615], ["O", 0.171, 0.8623, 0.1948], ["Si", 0.4959, 0.8763, 0.9822], ["O", 0.002, 0.5057, 0.7712], ["O", 0.9903, 0.7651, 0.0356], ["O", 0.879, 0.2303, 0.4496], ["O", 0.0907, 0.1939, 0.8547], ["O", 0.9999, 0.299, 0.6833], ["Si", 0.5591, 0.558, 0.5851], ["O", 0.4371, 0.2784, 0.5308], ["O", 0.7329, 0.2175, 0.8185], ["Si", 0.3966, 0.7608, 0.6232], ["O", 0.5331, 0.3483, 0.0507], ["Si", 0.7283, 0.7248, 0.6332], ["O", 0.0522, 0.3003, 0.0413], ["O", 0.8121, 0.4044, 0.7236], ["O", 0.1815, 0.0339, 0.329], ["O", 0.1745, 0.5858, 0.2268], ["O", 0.9372, 0.9636, 0.3795], ["Si", 0.6065, 0.4511, 0.0035], ["Si", 0.4043, 0.1613, 0.4666], ["Si", 0.9086, 0.5092, 0.4383], ["Si", 0.9056, 0.9835, 0.2496], ["O", 0.7101, 0.2602, 0.3048], ["Pr", 0.9635, 0.8193, 0.5206], ["O", 0.1217, 0.1306, 0.643], ["O", 0.5525, 0.2222, 0.6999], ["O", 0.2397, 0.268, 0.1868], ["O", 0.2095, 0.5229, 0.7026], ["O", 0.8056, 0.0739, 0.2344], ["O", 0.6111, 0.8584, 0.9121], ["Si", 0.3064, 0.5608, 0.2617], ["Si", 0.1505, 0.9958, 0.2038], ["O", 0.4258, 0.1642, 0.105], ["O", 0.651, 0.1726, 0.1115], ["Si", 0.7678, 0.3471, 0.8384], ["O", 0.5783, 0.5618, 0.453], ["O", 0.1172, 0.6804, 0.427]]}, "structure_after_r2scan": {"lattice_angstrom": [[12.019, -0.042, 0.265], [-0.042, 11.647, 0.174], [0.265, 0.174, 12.02]], "sites_fractional": [["O", 0.8091, 0.9227, 0.825], ["O", 0.4139, 0.8889, 0.2839], ["O", 0.5206, 0.088, 0.4316], ["O", 0.21, 0.0789, 0.1068], ["O", 0.666, 0.6001, 0.6386], ["O", 0.7999, 0.426, 0.4115], ["O", 0.8246, 0.6426, 0.1645], ["Si", 0.9442, 0.422, 0.6839], ["O", 0.5073, 0.8635, 0.5569], ["O", 0.8481, 0.8553, 0.1935], ["O", 0.6545, 0.2832, 0.5197], ["O", 0.1223, 0.627, 0.8875], ["O", 0.9967, 0.8714, 0.7226], ["O", 0.6637, 0.8099, 0.7135], ["Si", 0.1324, 0.5222, 0.8039], ["O", 0.368, 0.5796, 0.1408], ["Si", 0.542, 0.2996, 0.5973], ["Si", 0.3177, 0.8999, 0.818], ["O", 0.0093, 0.4994, 0.3465], ["O", 0.4086, 0.9545, 0.9043], ["O", 0.9555, 0.4684, 0.5577], ["Si", 0.2551, 0.3022, 0.3227], ["Si", 0.5348, 0.2071, 0.0543], ["Si", 0.5282, 0.86, 0.2242], ["Si", 0.7479, 0.1882, 0.1989], ["O", 0.873, 0.3339, 0.9246], ["Si", 0.9204, 0.7461, 0.1551], ["O", 0.271, 0.988, 0.7219], ["O", 0.3019, 0.7706, 0.5551], ["Pr", 0.9478, 0.7128, 0.8458], ["Si", 0.1509, 0.2837, 0.9327], ["Si", 0.4754, 0.654, 0.0899], ["O", 0.0016, 0.7173, 0.2553], ["O", 0.2172, 0.8513, 0.8952], ["O", 0.6312, 0.8676, 0.3066], ["O", 0.8533, 0.2479, 0.1307], ["Pr", 0.0317, 0.1254, 0.4462], ["O", 0.1307, 0.9423, 0.5372], ["O", 0.5448, 0.5706, 0.0094], ["O", 0.8175, 0.6059, 0.9485], ["Si", 0.7575, 0.2913, 0.4253], ["O", 0.7335, 0.7814, 0.5083], ["Pr", 0.191, 0.7324, 0.0392], ["O", 0.9475, 0.093, 0.7557], ["O", 0.9263, 0.4611, 0.0877], ["Pr", 0.257, 0.8591, 0.3803], ["O", 0.2698, 0.2528, 0.9805], ["O", 0.5437, 0.717, 0.1858], ["O", 0.8562, 0.703, 0.6708], ["Si", 0.6764, 0.9052, 0.8054], ["Si", 0.0725, 0.6209, 0.3188], ["Si", 0.9271, 0.3295, 0.0459], ["Pr", 0.6546, 0.9679, 0.4831], ["O", 0.1447, 0.2793, 0.397], ["O", 0.1628, 0.4069, 0.8721], ["O", 0.7088, 0.4674, 0.0995], ["O", 0.4523, 0.6409, 0.6155], ["Si", 0.901, 0.9672, 0.7234], ["O", 0.0026, 0.0165, 0.1736], ["O", 0.3917, 0.8061, 0.7496], ["Si", 0.0517, 0.1786, 0.7347], ["Si", 0.8204, 0.5452, 0.067], ["O", 0.5472, 0.1586, 0.9291], ["O", 0.8689, 0.6367, 0.4338], ["O", 0.6259, 0.0278, 0.7629], ["O", 0.3105, 0.0607, 0.5133], ["Si", 0.2881, 0.1919, 0.101], ["Pr", 0.2832, 0.5743, 0.5252], ["O", 0.5301, 0.9277, 0.1012], ["O", 0.2971, 0.4411, 0.3315], ["O", 0.4234, 0.7583, 0.0139], ["O", 0.6666, 0.4159, 0.8918], ["O", 0.8472, 0.9709, 0.6027], ["Si", 0.6119, 0.1576, 0.8086], ["O", 0.357, 0.2201, 0.3558], ["Pr", 0.7003, 0.6791, 0.3416], ["O", 0.519, 0.4341, 0.6171], ["Si", 0.2138, 0.0209, 0.6067], ["O", 0.3359, 0.6586, 0.3456], ["O", 0.1765, 0.8657, 0.1813], ["Si", 0.4913, 0.8828, 0.9824], ["O", 1.0, 0.5136, 0.7655], ["O", 0.9898, 0.7555, 0.0394], ["O", 0.8569, 0.2078, 0.4539], ["O", 0.1205, 0.1876, 0.8445], ["O", 0.0113, 0.3025, 0.6903], ["Si", 0.5583, 0.5614, 0.5739], ["O", 0.4285, 0.2517, 0.5488], ["O", 0.734, 0.2126, 0.8218], ["Si", 0.4183, 0.781, 0.6185], ["O", 0.5285, 0.3471, 0.0529], ["Si", 0.7315, 0.7216, 0.6331], ["O", 0.053, 0.2845, 0.0307], ["O", 0.8161, 0.4026, 0.7257], ["O", 0.1558, 0.0311, 0.3201], ["O", 0.1725, 0.5921, 0.2246], ["O", 0.9215, 0.9512, 0.3766], ["Si", 0.6114, 0.4501, 0.0114], ["Si", 0.4078, 0.1507, 0.4601], ["Si", 0.9057, 0.5052, 0.4394], ["Si", 0.8928, 0.9731, 0.2481], ["O", 0.7078, 0.2613, 0.305], ["Pr", 0.958, 0.8103, 0.5246], ["O", 0.1318, 0.1334, 0.6311], ["O", 0.5509, 0.2331, 0.7165], ["O", 0.2459, 0.2851, 0.1902], ["O", 0.2063, 0.5382, 0.6925], ["O", 0.7913, 0.0638, 0.2421], ["O", 0.6091, 0.8597, 0.9165], ["Si", 0.3004, 0.5646, 0.2618], ["Si", 0.1364, 0.9974, 0.1935], ["O", 0.4184, 0.1608, 0.1104], ["O", 0.6437, 0.1705, 0.1206], ["Si", 0.7711, 0.3432, 0.8423], ["O", 0.5738, 0.5728, 0.4419], ["O", 0.1185, 0.6801, 0.4289]]}, "run_times": ["r²SCAN and HSE06 on the channel's crystal in our DFT code (4 atoms): 11 s on 16 vCPUs (Intel Xeon).", "melt, quench and vibrations of the glass with PET-MAD, 6 runs (116 atoms): 1,604 to 2,336 s each on 4 vCPUs (AMD EPYC).", "r²SCAN relaxation of the glass in our DFT code, 6 runs (116 atoms): 221 to 1,203 s each on 16 vCPUs (Intel Xeon).", "levels of the glass in our DFT code, once with HSE06 and twice with dielectric-dependent PBE0, 6 runs (116 atoms): 194 to 666 s each on 16 vCPUs (AMD EPYC, Intel Xeon).", "melt and quench of the insulator on the channel with PET-MAD, 10 runs (293 atoms): 952 to 1,759 s each on 16 vCPUs (AMD EPYC, Intel Xeon).", "r²SCAN relaxation of the stack in our DFT code, 10 runs (383 atoms): 483 to 1,745 s each on 16 vCPUs (Intel Xeon)."]}